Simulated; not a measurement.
{"step": "Al(CH3)2ClI* → Al(CH3)2Cl* + I*", "face": "γ-TiAl(110)", "about": "Part of a network of reactions for the thermal atomic layer deposition of TiAl on itself. The slab was cut from the crystal at rev-vdW-DF2's lattice (a = 2.808, c = 4.064 Å), and is 8.4 Å thick, with its lowest 57% of atoms held and Al outermost. Its indices are those of the usual four-atom cell, whose a is √2 times that one. In rev-vdW-DF2 it had the lowest surface energy, by only 1 to 3%, of 8 endings of 5 low-index faces that aren't polar, each in its smallest cell, at chemical potentials midway between those of the film's equilibria with its two neighbouring solids. In rev-vdW-DF2's tests of this slab with Cl, CO and an adatom, a finer k-mesh than the energies' moved an energy of adsorption by up to 0.02 eV (1.3%), a wider cell (where the site was the same) by 0.02 eV (1.4%), and more held layers by 0.09 eV (6.0%), where the percentages are of those energies' mean size. The film is taken to be this form of the crystal, though it may grow in another, or be amorphous. The clean slab has no moment in rev-vdW-DF2, but r²SCAN+rVV10 has a magnetic state that is 5 meV an atom lower, which isn't used.", "method": "Plane-wave PAW DFT in our DFT code. rev-vdW-DF2 made the structures and vibrations, from starts that learned potentials proposed, and r²SCAN+rVV10, optB88-vdW and RPBE are single points on those structures. optB88-vdW is close kin to rev-vdW-DF2, so their agreement shows little, and RPBE has no dispersion, so it binds large fragments too weakly. A star marks what is adsorbed. Each fragment is alone in its cell on a clean face, where a film that grows is crowded and rough. Energies are electronic, with no zero-point energy unless they say so. The slab is Al48Ti36, with its lowest 48 atoms held, in a cell of 1.37 nm² by 27.5 Å, with a dipole correction. Its k-mesh is 2×2 shifted for structures and 3×3 for energies, which are extrapolated from a Gaussian smearing of 0.2 eV. Each energy had a search for lower electronic states. rev-vdW-DF2's also tested for a magnet, and the other methods have spin only where it found one. Wavenumbers are with the slab held still, so by the reduced mass the stretch of a bond to one of its atoms is too low, by up to about half where that atom is much the lighter. Reactants and products are each at their lowest found, and apart, from runs that aren't among those timed here. For a metal complex that any cycle doses, a whole silane, H2, O2, O3 and N2O, that is only among the forms in which it lands from the gas. Atoms count as bonded within 1.22 times the sum of their covalent radii plus 0.1 Å, and hollows of different stacking aren't told apart.", "search": "The learned potential PET-MAD began 18 scans and 40 guesses with the bonds half made, and refined the lowest, which it also tried at 24 other places. Another learned potential climbed from 32 copies of the lowest tops. DFT tried 3 of the lowest paths, and a lower one may exist. Moves between sites and conformers are taken to be faster than the step. One calculator jumped between all these structures, which is the likely cause of any warning on its trajectory's energy.", "known_errors": ["Against 15 barriers of small molecules on Ru, Rh, Ir and NiAl, derived from measurements (three are those of functionals that match molecular beams, one of them RPBE), the mean absolute error was 0.41 eV (46% of the mean size) in rev-vdW-DF2, 0.50 (55%) in r²SCAN+rVV10, 0.35 (39%) in optB88-vdW and 0.16 (18%) in RPBE. On average rev-vdW-DF2 put the 7 from the gas 0.56 eV (77%) too low, the 5 splittings on the surface 0.29 eV (31%) too low and the 3 recombinations 0.28 eV (22%) too high. In rev-vdW-DF2, 29 differences between them of over 0.2 eV (0.87 on average) were 58% off, and 86% had the right sign. So rev-vdW-DF2 missed our pass mark (0.2 eV and 25%, with differences under 50% off and 85% right in sign). RPBE met it. Trends between faces are barely tested. No measured case had a halogen, a precursor or a large ligand, or was on Mo or a silicide.", "In all 26 whole reactions that were checked against tabulated enthalpies (of metal halides, carbonyls and RuO₄), all four methods put the way from the gaseous precursor to the film too far uphill, by a mean 1.6 to 1.9 eV a molecule (47% to 57% of the mean size). Their spread doesn't show this error, and how it's shared among the steps is unknown.", "A random 162 steps were searched again on PET-MAD alone, about three times as hard and from another seed. In rev-vdW-DF2 its top was over 0.1 eV lower (about 14% of a typical barrier) in 24, and that much higher in 11. Only 10 of the lower ones were converged saddles that lead to the products, and those were at most 0.5 eV lower.", "As a test of the program alone, VASP made r²SCAN+rVV10 single points on the same structures for 1099 steps of smaller fragments without spin. Its barriers differed from our DFT code's by a mean 0.004 eV (0.6% of their mean size), and by at most 0.03."], "outcome": "The top is a saddle that was converged on DFT's forces, with a negative curvature along its mode. DFT relaxations from its two sides gave the structures before and after it. Those could stop at 0.05 eV/Å, so either may be a shelf and no true minimum.", "top_above_the_reactants_eV": {"rev-vdW-DF2": 0.55, "r²SCAN+rVV10": 0.6, "optB88-vdW": 0.59, "RPBE": 0.74, "range": "0.19 eV, 31% of their mean size (0.05 eV without RPBE)"}, "reaction_energy_eV": {"rev-vdW-DF2": -0.19, "r²SCAN+rVV10": -0.3, "optB88-vdW": -0.06, "RPBE": 0.02, "range": "0.32 eV, 225% of their mean size (0.24 eV without RPBE)", "signs": "too near zero to tell"}, "rates": {"about": "By transition-state theory, at kT/h over the highest in free energy of the top and the two sides, with no tunnelling, diffusion or count of equivalent paths. Where two fragments meet, a constant is per site, and is to be multiplied by both coverages. The adsorbate's atoms vibrate harmonically on a rigid slab, with imaginary modes and those under 50 cm⁻¹ raised to that, which understates the entropy of what is loosely bound.", "°C": [200, 300, 400], "forward": {"rev-vdW-DF2_zero_point_change_to_the_top_eV": -0.01, "rev-vdW-DF2_prefactor_over_the_top_at_300_°C_per_s": "4.6e+12", "log10_rate_constant_per_s": {"rev-vdW-DF2": [6.9, 7.9, 8.6], "r²SCAN+rVV10": [6.3, 7.4, 8.2], "optB88-vdW": [6.5, 7.5, 8.3], "RPBE": [4.8, 6.2, 7.2], "range": [2.1, 1.7, 1.4], "range_without_RPBE": [0.6, 0.5, 0.4]}}, "backward": {"rev-vdW-DF2_zero_point_change_to_the_top_eV": 0.01, "rev-vdW-DF2_prefactor_over_the_top_at_300_°C_per_s": "1.9e+13", "log10_rate_constant_per_s": {"rev-vdW-DF2": [5.2, 6.6, 7.6], "r²SCAN+rVV10": [3.5, 5.3, 6.5], "optB88-vdW": [6.2, 7.4, 8.3], "RPBE": [5.4, 6.8, 7.8], "range": [2.7, 2.1, 1.8], "range_without_RPBE": [2.7, 2.1, 1.8]}}}, "in_rev-vdW-DF2": {"apart": {"Al(CH3)2ClI*": "Cl to 1 Al; I to 1 Al", "Al(CH3)2Cl*": "Al to 4 Al and 1 Ti; C to 1 Al; Cl to 1 Al", "I*": "I to 2 Al"}, "along_the_path": {"before": {"eV_against_the_top_on_the_structures_mesh": -0.53, "parting_Al1–I11_Å": 2.73, "bonded": "Cl to 1 Al; I to 1 Al"}, "top": {"eV_against_the_top_on_the_structures_mesh": 0.0, "parting_Al1–I11_Å": 3.31, "bonded": "Cl to 1 Al; I to 2 Al"}, "after": {"eV_against_the_top_on_the_structures_mesh": -0.64, "parting_Al1–I11_Å": 4.29, "bonded": "Al to 3 Al and 1 Ti; C to 1 Al; Cl to 1 Al; I to 2 Al and 2 Ti"}}, "at_the_top": {"bonds_to_the_slab_Å": {"Cl10–Al(s)": [2.46], "I11–Al(s)": [2.83, 2.9]}, "own_bonds_Å": {"Al1–C2": 1.96, "Al1–C6": 1.96, "Al1–Cl10": 2.28}, "bader_charge_e": -0.89, "bader_charges_e": {"Al1": 2.16, "C2": -0.73, "C6": -0.74, "Cl10": -0.91, "I11": -0.7}, "work_function_eV": {"clean": 4.29, "with_it": 4.29}, "largest_move_of_a_slab_atom_Å": 0.15, "wavenumbers_cm-1": "43i 28 30 40 50 58 85 96 114 122 146 157 175 198 322 534 594 665 687 700 707 1174 1178 1389 1392 1397 1403 2926 2927 2996 3003 3008 3021", "structure_Å": "Al1 0.00 0.00 3.06; C2 -0.85 -1.63 3.74; H3 -0.11 -2.19 4.34; H4 -1.73 -1.41 4.36; H5 -1.16 -2.28 2.91; C6 0.18 1.88 3.59; H7 -0.48 2.10 4.44; H8 -0.10 2.56 2.77; H9 1.22 2.10 3.88; Cl10 2.11 -0.68 2.53; I11 -3.13 0.91 2.46; Al(s) 1.58 -0.56 0.13; Al(s) -2.59 -0.60 0.05; Al(s) -2.58 2.28 0.05"}}, "run_times": ["a search for a fragment's poses with the learned potential PET-MAD (95 atoms): 763 s on 16 vCPUs (AMD EPYC).", "a search for a step's saddles with the learned potential PET-MAD (95 atoms): 981 s on 16 vCPUs (AMD EPYC).", "rev-vdW-DF2 search for a saddle and its ends in our DFT code, with the learned potential PET-MAD choosing the steps, 2 runs (95 atoms): 747 to 1,122 s each on 16 vCPUs (AMD EPYC, Intel Xeon).", "rev-vdW-DF2 relaxation of a slab in our DFT code (84 atoms): 24 s on 16 vCPUs (AMD EPYC).", "rev-vdW-DF2 single point on a slab in our DFT code, with a search for lower electronic states, 3 runs (84 to 95 atoms): 22 to 326 s each on 16 vCPUs (AMD EPYC).", "r²SCAN+rVV10 single point on a slab in our DFT code, with a search for lower electronic states, 2 runs (84 to 95 atoms): 122 to 270 s each on 16 vCPUs (AMD EPYC, Intel Xeon).", "optB88-vdW single point on a slab in our DFT code, with a search for lower electronic states, 2 runs (84 to 95 atoms): 37 to 95 s each on 16 vCPUs (AMD EPYC).", "RPBE single point on a slab in our DFT code, with a search for lower electronic states, 2 runs (84 to 95 atoms): 27 to 37 s each on 16 vCPUs (AMD EPYC).", "searches for saddles and their ends with a learned potential, and not DFT (95 atoms): 31 s on one shared H100.", "rev-vdW-DF2 force constants of an adsorbate by finite differences in our DFT code, 2 runs (95 atoms): 1,295 to 1,517 s each on 16 vCPUs (Intel Xeon)."]}